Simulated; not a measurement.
{"formula": "Ca3In8", "space_group": "C2/m", "property": "orbital make-up of the electronic states", "method": {"name": "r²SCAN, with Löwdin's projections of the states", "program": "our DFT code", "known_error": "In our tests on 61 crystals, our DFT code and VASP agreed within 0.05 eV on a centre and 1 point on a share nine times in ten, but another choice of orbitals often changes a share by 10 to 60% of itself, and typically moves a centre by 0.1 eV, or by 0.3 for an early metal's d and 0.7 for a metal's p."}, "notes": ["Our DFT code projects the states on free atoms' orbitals, made orthogonal by Löwdin's method, and our own script averages over energy, so counts and shares are approximate.", "A shell's centre is the mean energy of the middle 80% of its filled states, over all its element's atoms, and its marks are the means around their 10% and 90% points. Its count includes its share of the bonds, so a formally empty shell has one too.", "Energies are from the Fermi level, and states are counted down to −17 eV. A shell may have gaps between its marks, so its centre is a mean and needn't be a level. Weight in a distant band can pull a mark far out, and the centre too.", "Densities of states are of both spins, and are converged to about 5%, except beside narrow peaks and in dips. Those at the Fermi level are averaged over about 0.1 eV, so beside a steep edge they take in its tail.", "The rest of the states lies in shells that aren't named, such as most elements' outer s, or in no orbital, as between the atoms. Most metals' empty p shells aren't projected on, so their neighbours' counts and shares take in part of that weight.", "The empty d shell of Ca is projected on for the shares, and not for the counts.", "The d shell of Ca is wide enough to take in part of the neighbours' states, so its weight at the Fermi level can be too high.", "These states are calculated without spin–orbit coupling, which would split In 5p.", "The remaining notes are on the crystal's structure and ground state.", "The crystal's structure is within 0.1 Å of space group Immm."], "caution": "The crystal's structure or ground state is in some doubt; see the notes after the results.", "values": {"filled_shells": {"In 5s": {"electrons_per_atom": 1.2, "centre_eV": -5.72, "lower_mark_eV": -8.5, "upper_mark_eV": -1.8}, "In 5p": {"electrons_per_atom": 2.3, "centre_eV": -2.94, "lower_mark_eV": -7.0, "upper_mark_eV": -0.6}}, "states_at_the_fermi_level_per_eV_per_atom": 0.44, "mean_states_per_eV_per_atom_in_ranges_from_the_fermi_level": {"−1.5 to 0 eV": 0.38, "−0.3 to 0 eV": 0.42, "0 to 0.3 eV": 0.42, "0 to 1.5 eV": 0.52}, "shares_at_the_fermi_level_percent": {"In 5p": 53, "Ca 3d": 27, "In 5s": 14, "the rest": 6}, "states_at_the_fermi_level_per_eV_per_atom_of_its_element": {"Ca 3d": 0.43, "In 5s": 0.085, "In 5p": 0.32}}, "structure": {"cell": {"a": 30.307, "b": 3.808, "c": 5.263, "beta": 99.85}, "sites": [["Ca", "2a", 0, 0, 0], ["Ca", "4i", 0.1405, 0, 0.6412], ["In", "4i", 0.2641, 0, 0.2637], ["In", "4i", 0.3126, 0, 0.8114], ["In", "4i", 0.408, 0, 0.908], ["In", "4i", 0.4522, 0, 0.4518]], "relaxed_in": "r²SCAN", "starting_structure": "a calculated one from the Alexandria database"}, "ground_state": {"method": "r²SCAN", "program": "our DFT code", "energy_above_hull_meV_per_atom": 105, "magnetic_order": "none"}, "notes_on_the_results": {"notes": ["Within 1.5 eV of the Fermi level the density of states, per eV and atom and averaged over about 0.1 eV, is highest (0.64) at +1.05 eV. Within 1.5 eV of the Fermi level it is lowest (0.32) at −0.90 eV.", "The remaining notes are on the crystal's structure and ground state.", "The crystal's relaxation began in space group P-1 with 11 atoms in the primitive cell, and ended within 0.03 Å of the higher symmetry of space group C2/m.", "Started from a learned potential's guess instead, DFT relaxes the crystal into another form, with space group P-1 and 28.29 Å³ per atom, which is 14 meV per atom lower, and which the energy above the hull doesn't count."]}, "run_times": {"this_property": ["Our DFT code, r²SCAN single point with density of states, 2 runs (11 atoms, 189 k-points, 1,105-point k-mesh for the density of states): 68 to 74 s each on 16 vCPUs (AMD EPYC).", "Of these, the runs added for the analysis of the shells (methods run: r²SCAN) used 18 vCPU-minutes.", "Of these, the runs added for the analysis of the Fermi level (methods run: r²SCAN) used 20 vCPU-minutes.", "A calculation may also rest on runs that weren't added for it."]}}